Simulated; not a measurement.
{"formula": "Sr2Pb2HoCu3O8", "space_group": "P4/mmm", "property": "infrared spectrum", "method": {"name": "r²SCAN, from the harmonic vibrations at Γ and the Born charges, with those charges from Berry phases, and with the electronic permittivity in PBEsol+U (U = 7 eV on Cu)", "program": "our DFT code", "known_error": "In our tests of r²SCAN on 200 measured infrared and Raman lines of 41 crystals, half of the frequencies were within 1.6% and nine in ten within 7%, soft ones worst, but no intensity was compared with a measurement; none of those tests used our PAW files with 4f in the core or was on a magnet."}, "notes": ["By symmetry, the optical modes are 6A1g + B1g + 7Eg, seen in Raman spectra alone; 7A2u + 8Eu, seen in infrared spectra alone; and B2u, seen in neither.", "Only a few kinds of bond are examined in naming a mode's motion, so it may also stretch others.", "The lines are at their harmonic, transverse frequencies, and a negative one is imaginary. Stability away from Γ wasn't calculated. Intensities are areas, averaged over directions and for a mole of the formula as it's written. A relative one has the largest as 100, and is null where symmetry forbids the line. Brackets give the direction of the field that is absorbed. Only the main shares of the kinetic energy are given.", "The values leave out spin–orbit coupling.", "The remaining notes are on the crystal's structure and ground state.", "A real form can lie above another if it is made at high pressure or temperature. DFT can also misrank two forms, as r²SCAN puts rutile above anatase, and hcp Co above bcc.", "Ho is calculated as trivalent, with its 4f electrons held in the core, so their moment and levels are left out. Its PAW file is pslibrary's, regenerated with an added f projector that was set by agreement with VASP.", "r²SCAN binds monovalent Cu in oxides too weakly against divalent Cu and the metal, by about 0.1 eV for each Cu atom in our test against measurement. So it makes Cu₂O unstable against CuO and Cu, though the real one is stable.", "The ground state's values with spin–orbit coupling are our DFT code's without it, plus the changes that VASP finds in r²SCAN, since our DFT code can't add it with our PAW files that hold 4f electrons in the core.", "r²SCAN can choose the wrong magnetic order, or give one to a crystal that really has none."], "caution": "Some of these results are doubtful; see the notes after them.", "structure": {"cell": {"a": 3.797, "c": 15.761}, "sites": [["Sr", "2g", 0, 0, 0.2196], ["Pb", "2h", 0.5, 0.5, 0.3867], ["Ho", "1a", 0, 0, 0], ["Cu", "1b", 0, 0, 0.5], ["Cu", "2h", 0.5, 0.5, 0.102], ["O", "2g", 0, 0, 0.383], ["O", "2h", 0.5, 0.5, 0.2499], ["O", "4i", 0, 0.5, 0.0909]], "relaxed_in": "r²SCAN", "starting_structure": "a calculated one from the Materials Project"}, "values": {"infrared_active_lines": 15, "strongest_line_cm-1": null, "as_calculated_for_the_unstable_structure": {"strongest_line_cm-1": 305, "its_intensity_km_per_mol": 2402, "total_intensity_km_per_mol": 10878, "highest_polar_longitudinal_frequency_cm-1": 675, "lines": [{"frequency_cm-1": -111, "symmetry": "Eg", "relative_intensity": null, "raman_active": true, "kinetic_energy": "O 87%"}, {"frequency_cm-1": -54, "symmetry": "Eu (⊥ c)", "relative_intensity": 77, "raman_active": false, "kinetic_energy": "O 49%, Pb 27%, Cu 23%"}, {"frequency_cm-1": 35, "symmetry": "Eg", "relative_intensity": null, "raman_active": true, "kinetic_energy": "Pb 72%, Sr 15%"}, {"frequency_cm-1": 49, "symmetry": "Eu (⊥ c)", "relative_intensity": 2, "raman_active": false, "kinetic_energy": "Ho 33%, Pb 28%, Cu 25%"}, {"frequency_cm-1": 85, "symmetry": "Eg", "relative_intensity": null, "raman_active": true, "kinetic_energy": "Sr 67%"}, {"frequency_cm-1": 90, "symmetry": "A2u (∥ c)", "relative_intensity": 0, "raman_active": false, "kinetic_energy": "Cu 32%, Pb 31%, Ho 26%"}, {"frequency_cm-1": 92, "symmetry": "A1g", "relative_intensity": null, "raman_active": true, "kinetic_energy": "Pb 76%"}, {"frequency_cm-1": 93, "symmetry": "Eu (⊥ c)", "relative_intensity": 5, "raman_active": false, "kinetic_energy": "Sr 72%, Ho 20%"}, {"frequency_cm-1": 140, "symmetry": "A1g", "relative_intensity": null, "raman_active": true, "kinetic_energy": "Cu 94%"}, {"frequency_cm-1": 143, "symmetry": "Eg", "relative_intensity": null, "raman_active": true, "kinetic_energy": "Cu 59%, O 24%, Sr 16%"}, {"frequency_cm-1": 147, "symmetry": "A2u (∥ c)", "relative_intensity": 4, "raman_active": false, "kinetic_energy": "Cu 60%, O 23%"}, {"frequency_cm-1": 152, "symmetry": "A2u (∥ c)", "relative_intensity": 3, "raman_active": false, "kinetic_energy": "Sr 41%, Cu 41%"}, {"frequency_cm-1": 154, "symmetry": "Eu (⊥ c)", "relative_intensity": 38, "raman_active": false, "kinetic_energy": "Cu 40%, Ho 31%, O 20%"}, {"frequency_cm-1": 167, "symmetry": "Eu (⊥ c)", "relative_intensity": 47, "raman_active": false, "kinetic_energy": "Cu 53%, O 45%"}, {"frequency_cm-1": 174, "symmetry": "B2u", "relative_intensity": null, "raman_active": false, "kinetic_energy": "O 100%"}, {"frequency_cm-1": 176, "symmetry": "A1g", "relative_intensity": null, "raman_active": true, "kinetic_energy": "Sr 81%, Pb 17%"}, {"frequency_cm-1": 191, "symmetry": "A2u (∥ c)", "relative_intensity": 8, "raman_active": false, "kinetic_energy": "Sr 39%, Ho 32%, Cu 19%"}, {"frequency_cm-1": 191, "symmetry": "Eg", "relative_intensity": null, "raman_active": true, "kinetic_energy": "O 94%"}, {"frequency_cm-1": 193, "symmetry": "Eu (⊥ c)", "relative_intensity": 3, "raman_active": false, "kinetic_energy": "O 90%"}, {"frequency_cm-1": 305, "symmetry": "A2u (∥ c)", "relative_intensity": 100, "raman_active": false, "kinetic_energy": "O 81%"}, {"frequency_cm-1": 334, "symmetry": "B1g", "relative_intensity": null, "raman_active": true, "kinetic_energy": "O 100%"}, {"frequency_cm-1": 343, "symmetry": "Eu (⊥ c)", "relative_intensity": 55, "raman_active": false, "kinetic_energy": "O 83%, Cu 17%"}, {"frequency_cm-1": 381, "symmetry": "Eg", "relative_intensity": null, "raman_active": true, "kinetic_energy": "O 88%"}, {"frequency_cm-1": 435, "symmetry": "A1g", "relative_intensity": null, "raman_active": true, "kinetic_energy": "O 98%"}, {"frequency_cm-1": 492, "symmetry": "A2u (∥ c)", "relative_intensity": 22, "raman_active": false, "kinetic_energy": "O 92%"}, {"frequency_cm-1": 505, "symmetry": "A1g", "relative_intensity": null, "raman_active": true, "kinetic_energy": "O 98%"}, {"frequency_cm-1": 565, "symmetry": "A1g", "relative_intensity": null, "raman_active": true, "kinetic_energy": "O 96%"}, {"frequency_cm-1": 586, "symmetry": "A2u (∥ c)", "relative_intensity": 11, "raman_active": false, "kinetic_energy": "O 74%, Cu 25%", "motion": "stretches Cu–O"}, {"frequency_cm-1": 645, "symmetry": "Eg", "relative_intensity": null, "raman_active": true, "kinetic_energy": "O 86%", "motion": "stretches Cu–O"}, {"frequency_cm-1": 649, "symmetry": "Eu (⊥ c)", "relative_intensity": 79, "raman_active": false, "kinetic_energy": "O 86%", "motion": "stretches Cu–O"}]}}, "ground_state": {"method": "r²SCAN", "program": "our DFT code", "energy_above_hull_meV_per_atom": 15, "magnetic_order_without_4f_moments": "antiferromagnetic"}, "notes_on_the_results": {"notes": ["HSE06 gave no electronic permittivity. The response to a field didn't converge with the k-points of our usual mesh, and no finer one was run. So PBEsol stood in for HSE06, with a U of 7 eV on Cu. In our tests PBEsol+U's value was 8 to 34% above HSE06's in seven magnets, and 81% in one with a narrow gap, so it doesn't compare well with another crystal's in HSE06.", "No line or strength counts as a value, since the structure is unstable.", "The Born charges, as means over directions and each element's atoms, are 2.63 for Sr, 3.02 for Pb, 4.15 for Ho, 1.36 for Cu and −2.44 for O. A line's dipole needn't follow from the mean Born charges, since their principal values run from −0.22 to 2.30 for Cu and from −3.80 to −1.42 for O.", "An imaginary frequency means that in r²SCAN the crystal would distort along that vibration. Moving the atoms along the vibration at 111i cm⁻¹ would lower the space group to C2/m or P2/m, or further, depending on how its components are combined.", "The remaining notes are on the crystal's structure and ground state.", "Another structure of this formula, one from the Materials Project in space group P2_1/c, lies 8 meV per atom below the crystal.", "The ground state's band edges weren't searched for again with spin–orbit coupling, so its gap with that may be too wide.", "Without a U, the gap in r²SCAN of a compound with moments on an open d shell can be several times too narrow."]}, "run_times": {"this_property": ["Our DFT code, r²SCAN finite-difference Γ-point phonons with their ground state (32 atoms, 100 k-points, spin-polarised): 59 min on 16 vCPUs (Intel Xeon).", "Our DFT code, r²SCAN single point with Berry-phase polarisation, 23 runs (32 atoms, 147 k-points, spin-polarised): 57 s to 7.2 min each on 16 vCPUs (Intel Xeon), summing to 64 min.", "Our DFT code, HSE06 single point (32 atoms, 16 k-points, spin-polarised): 12 min on 16 vCPUs (Intel Xeon).", "Our DFT code, HSE06 DFPT permittivity and Born charges with their ground state (32 atoms, 16 k-points, spin-polarised): 35 min on 32 vCPUs (Intel Xeon).", "Our DFT code, PBEsol+U single point, 2 runs (32 atoms, 18 k-points, spin-polarised): 1.7 to 2.0 min each on 4 vCPUs (Intel Xeon).", "Our DFT code, PBEsol+U single point (32 atoms, 100 k-points, spin-polarised): 74 s on 16 vCPUs (Intel Xeon).", "Our DFT code, PBEsol+U search for the lowest filling of the orbitals (32 atoms, 9 k-points, spin-polarised, light settings): 49 s on 4 vCPUs (Intel Xeon).", "Our DFT code, PBEsol+U single point with band energies, 4 runs (32 atoms, 100 k-points, spin-polarised): from 69 s (bands at 6 k-points) to 2.1 min (bands at 41 k-points) on 16 vCPUs (Intel Xeon), summing to 5.9 min.", "Our DFT code, PBEsol+U DFPT permittivity and Born charges with their ground state (32 atoms, 100 k-points, 1,176-point k-mesh for the field's response in a reduced basis, spin-polarised): 8.2 min on 32 vCPUs (AMD EPYC).", "Together these used 61 vCPU-hours."]}}